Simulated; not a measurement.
{"formula": "Pr2OSe2", "space_group": "P2_1/c", "property": "band gap", "method": {"name": "HSE06, without phonons or spin–orbit coupling", "program": "our DFT code", "known_error": "In our tests on six semiconductors with 4f electrons in the core, HSE06's gap was narrower than the measured one, mostly an edge of absorption, by 0.35 eV on average and by up to 0.6."}, "notes": ["HSE06's band edges were sought on its k-mesh, at points where the ground state's bands lie at or near their edges, and where its own levels pointed to a narrower gap. So a place that symmetry doesn't fix is usually taken from those bands, and is only rough.", "Real 4f levels can lie within the gap, and absorb light below it.", "Coordinates of k are in the reciprocal axes of the conventional cell.", "The remaining notes are on the crystal's structure and ground state.", "Pr is calculated as trivalent, with its 4f electrons held in the core, so their moment and levels are left out. Its PAW file is pslibrary's, regenerated with an added f projector that was set by agreement with VASP.", "Pr's filled 4f level can really lie above the anions' bands, and narrow the gap greatly. Pr₂O₃'s measured optical gap is 3.9 eV (quoted by Boust et al., arXiv:2110.00400), while in our test HSE06 gave 5.3 with Pr's 4f shell frozen."], "caution": "The crystal's structure or ground state is in some doubt; see the notes after the results.", "structure": {"cell": {"a": 8.928, "b": 7.396, "c": 7.4, "beta": 99.73}, "sites": [["Pr", "4e", 0.0752, 0.1467, 0.3259], ["Pr", "4e", 0.3574, 0.5526, 0.2465], ["O", "4e", 0.1142, 0.0852, 0.6495], ["Se", "4e", 0.1793, 0.6305, 0.5685], ["Se", "4e", 0.4222, 0.2223, 0.471]], "relaxed_in": "r²SCAN", "starting_structure": "a measured one from the Crystallography Open Database"}, "values": {"band_gap_eV": 2.9, "gap_type": "indirect", "valence_top_at": "Γ", "conduction_bottom_at": "near k = (0.48, 0.31, −0.01)", "least_direct_gap_eV": 2.95, "least_direct_gap_at": "Γ"}, "ground_state": {"method": "r²SCAN", "program": "our DFT code", "energy_above_hull_meV_per_atom": 5, "band_gap_eV": 2.42, "magnetic_order_without_4f_moments": "none"}, "notes_on_the_results": {"notes": ["The remaining notes are on the crystal's structure and ground state.", "Learned potentials relaxed some other structures of this formula and put them higher, and DFT didn't calculate them, so one may still be lower."]}, "run_times": {"this_property": ["Our DFT code, HSE06 single point with band energies (20 atoms, 3×3×3 k-mesh, bands at 9 k-points): 11 min on 16 vCPUs (AMD EPYC)."]}}